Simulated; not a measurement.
{"formula": "Y2Ni5Zn12", "space_group": "R-3m", "property": "relaxed structure and formation energy", "method": {"name": "r²SCAN", "program": "dft", "known_error": "On alloys and other crystals with few anions or none in our tests, it missed measured formation enthalpies by 0.05 eV per atom and volumes by 1.5% on average. Its competing phases and elements may have used any of our builds. Put on one zero, their energies agreed within 0.13 meV per atom in nine of ten, but about one magnetic run in fifty ended in another state."}, "notes": ["A learned potential took the relaxation's first steps, and DFT finished it. No distortion of lower symmetry was looked for, except any that an order of spins or orbitals brings, so the crystal may be unstable against one.", "The hull is built from a list of measured and predicted phases of these elements, in the same method. Most of those were relaxed by a learned potential and then loosely by DFT, which in a few left the potential's cell as it was.", "In our tests the cohesive energies of 22 transition metals missed by 0.4 eV per atom on average, and a compound carries its elements' errors in proportion.", "The states at the Fermi level are averaged over about 0.1 eV.", "A label such as Ni1 counts that element's sites, in the structure's order.", "The formation energy is relative to hcp Y (ferromagnetic in r²SCAN, unlike the real metal; the moments lower that metal by about 40 meV per Y atom), ferromagnetic fcc Ni and hcp Zn.", "Our list of phases has no other structure of this formula, so none was compared."], "structure": {"cell": {"a": 8.695, "c": 12.5}, "sites": [["Y", "6c", 0, 0, 0.3305], ["Ni", "6c", 0, 0, 0.1011], ["Ni", "9d", 0.5, 0, 0.5], ["Zn", "18f", 0.2851, 0, 0], ["Zn", "18h", 0.1618, 0.8382, 0.1819]], "relaxed_in": "r²SCAN", "before_relaxation": {"source": "a calculated one from the Alexandria database", "space_group": "R-3m", "cell": {"a": 8.811, "c": 12.663}, "sites": [["Y", "6c", 0, 0, 0.3309], ["Ni", "6c", 0, 0, 0.1016], ["Ni", "9d", 0.5, 0, 0.5], ["Zn", "18f", 0.2868, 0, 0], ["Zn", "18h", 0.1619, 0.8381, 0.1827]]}}, "values": {"formation_energy_eV_per_atom": -0.316, "energy_above_hull_meV_per_atom": 34, "cohesive_energy_eV_per_atom": 2.9, "band_gap_eV": 0.0, "states_at_fermi_level_per_eV_per_atom": 0.51, "unenhanced_sommerfeld_coefficient_mJ_per_K2_per_mol_of_atoms": 1.21, "density_g_per_cm3": 7.64, "volume_Å3_per_atom": 14.36, "magnetic_order": "none", "dimensions_of_bonding": 3, "is_polar": false, "nearest_neighbours_Å": {"Ni–Zn": 2.45, "Ni–Ni": 2.53, "Y–Ni": 2.87}, "neighbours": {"Y": "4 Ni (1 at 2.87 and 3 at 3.24 Å) and 15 Zn at 3.06 to 3.46 Å", "Ni1": "4 Ni (1 at 2.53 and 3 at 2.64 Å), 9 Zn (3 at 2.64 and 6 at 2.78 Å) and 1 Y at 2.87 Å", "Ni2": "8 Zn (4 at 2.45 and 4 at 2.48 Å), 2 Ni at 2.64 Å and 2 Y at 3.24 Å [icosahedron]", "Zn1": "4 Ni (2 at 2.45 and 2 at 2.78 Å), 6 Zn (2 at 2.48, 2 at 2.61 and 2 at 2.66 Å) and 2 Y at 3.13 Å [distorted icosahedron]", "Zn2": "3 Ni (2 at 2.48 and 1 at 2.64 Å), 6 Zn (4 at 2.61 and 2 at 2.66 Å) and 3 Y (1 at 3.06, 1 at 3.22 and 1 at 3.46 Å)"}, "lowest_mixture_of_other_formulas": [{"formula": "Y2Ni3Zn14", "space_group": "R-3m", "share_of_atoms": 0.556, "formation_energy_eV_per_atom": -0.35, "structure_is_from": "our own calculations"}, {"formula": "YNi2Zn3", "space_group": "P6/mmm", "share_of_atoms": 0.281, "formation_energy_eV_per_atom": -0.407, "structure_is_by_analogy": true}, {"formula": "NiZn", "space_group": "P4/mmm", "share_of_atoms": 0.164, "formation_energy_eV_per_atom": -0.254, "structure_is_from": "the Materials Project"}], "energy_above_that_mixture_meV_per_atom": 34}, "notes_on_the_results": {"notes": ["The relaxed crystal is itself among the listed phases, one from Alexandria.", "No lower state came from starting with parallel or opposed spins."]}, "run_times": {"relaxation_and_ground_state": ["The learned potential PET-OMat, first guess at the structure, which DFT may not use (19 atoms): 10 s on 4 vCPUs (AMD EPYC).", "r²SCAN single point, 7 runs (19 atoms): from 9 s (112 k-points, light settings) to 23 s (112 k-points, spin-polarised, light settings) on 4 vCPUs (AMD EPYC), summing to 1.9 min.", "r²SCAN single point, 4 runs: from 12 s (19 atoms, 400 k-points) to 41 s (38 atoms, 64 k-points, spin-polarised, light settings) on 16 vCPUs (Intel Xeon), summing to 1.9 min.", "r²SCAN relaxation (19 atoms, 175 k-points, 5 steps): 13 s on 16 vCPUs (Intel Xeon).", "r²SCAN single point with band energies (19 atoms, 175 k-points, bands at 98 k-points): 23 s on 16 vCPUs (Intel Xeon).", "Together these used 48 vCPU-minutes."]}}